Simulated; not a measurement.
{"material": "amorphous SiO₂/largely crystalline HfO₂ with an oxide layer of 50% Be and 50% Mg", "family": "dipole layers between amorphous silica and largely crystalline hafnia", "design": {"dopant": "Mg", "codopant": "Be", "share": 50}, "added_cations_1e14_per_cm2": {"Be": 3.63, "Mg": 3.63}, "method": "Learned potentials made this structure. NEP89 quenched the two films, and PET-MAD relaxed them, and then, with every mass set to 25 u, melted the middle of the stack at 5000 K, held it at 3200 K for 4.5 ps, cooled it to 1400 K in 9 ps and then to 100 K, and relaxed it. r²SCAN at 500 eV (PAW, Γ point, dipole correction) then relaxed it for up to 12 steps, towards 0.12 eV/Å. Atoms tagged 0 stayed where the potentials put them, and those tagged 2 moved as one body. The undoped stacks' and crystalline oxides' values were calculated beforehand in the DFT code, with the same PAW files. A threshold shift is the vacuum step of a blank, which is the same stack with a layer of HfO₂, less this stack's.", "check_against_measurements": "This method missed its check: for six elements, differences between mean shifts were 0.32 V off, where 0.25 was allowed and predicting no change gives 0.44. That supports a large change's direction, and not its size. The other quantities are unchecked. No measured shift was compared for Be.", "limits": "There is no silicon channel, gate metal or fixed charge, and the layer was put at the interface by hand. The potentials have no explicit long-range electrostatics. PET-MAD's energies favour large dipoles more than r²SCAN's do, so it probably exaggerates differences between layers. The slab's free faces can set its gap. The melt's height is fixed by an assumed volume for each oxide, which the added thickness mostly repeats.", "note": "This is one small glass. Its step scatters from glass to glass by 0.6 to 1.2 V, depending on the layer, so only the mean of many is a prediction. A state's shares are as the DFT code divides it among the atoms, and another division would give other shares.", "zero_of_the_shifts": "The blank only adds HfO₂ to HfO₂, which should shift nothing, yet its vacuum step lies 0.26 ± 0.05 V from that of the stack with no layer, for an unknown cause. So the zero of these shifts is unsure by about that much, and those from the blank were mostly more negative than the measured ones. This layer's mean shift is negative from the blank and positive from the stack with no layer, so the calculation doesn't show which way it moves a threshold.", "threshold_shift_of_all_cells_V": {"mean": -0.134, "standard_error": 0.073, "cells": 125, "mean_from_the_stack_with_no_layer": 0.137}, "r2SCAN": {"vacuum_step_hafnia_less_silica_eV": -3.121, "slab_gap_eV": 2.581, "highest_filled_state_shares": {"O": 0.93, "Si": 0.05, "Hf": 0.0, "Mg": 0.0, "Be": 0.01}, "lowest_empty_state_shares": {"O": 0.39, "Si": 0.0, "Hf": 0.61, "Mg": 0.0, "Be": 0.0}, "threshold_shift_V": 2.019, "largest_force_left_eV_per_angstrom": 0.097, "dopants": {"Be": {"effective_coordination_number": 3.11, "oxygen_bond_angstrom": 1.57, "share_of_its_oxygens_on_Si": 0.5, "share_of_its_oxygens_on_Hf": 0.58}, "Mg": {"effective_coordination_number": 3.88, "oxygen_bond_angstrom": 2.011, "share_of_its_oxygens_on_Si": 0.57, "share_of_its_oxygens_on_Hf": 0.57}}, "Si_O_Si_bridges": 41, "oxygens_on_one_Si": 14, "O_O_bonds": 0}, "structure_from_the_learned_potentials": {"cell_angstrom": [10.5, 10.5, 28.0], "elements": "O Si O Si O O Si Si O Si O Si O O O O Si O O O O Si Si O O O Si O O O O O Si O O O O Si O O O O Si O O Si Si Si O O O Si O O Si O O O O O O Si Si O O O O O Si Si Si Si O O O O O Hf O Hf O Hf O O O O Hf O O O Hf O O O Hf Hf O O O O O Hf O O O Hf O O O O O Hf Hf Hf Hf Hf Hf O O Hf O O O O Hf Hf O Hf O O Hf O Hf O O O O Hf Hf Hf O O O O Mg Be O Mg O Mg O Be Be Mg O O O Be O O", "tags": "1100011110000011101010000110011010101000100101000000110010011111111111001212111211112212122112111112212212221221121221222122121222221111221212111111111111111111", "positions_angstrom": [[2.835, 0.703, 14.161], [6.657, 3.718, 10.927], [5.775, 4.204, 5.717], [0.482, 7.724, 6.36], [7.397, 4.171, 7.727], [2.823, 3.581, 10.055], [5.308, 0.141, 10.715], [6.478, 10.064, 13.591], [7.453, 3.325, 12.317], [7.151, 4.893, 6.28], [1.87, 5.605, 8.596], [2.647, 4.184, 8.606], [4.549, 8.046, 6.618], [10.038, 4.964, 7.592], [7.116, 2.623, 9.816], [7.212, 5.163, 10.373], [6.438, 6.509, 9.964], [0.224, 9.252, 5.816], [7.604, 7.671, 9.909], [6.677, 8.81, 7.731], [4.576, 1.455, 10.284], [1.114, 0.074, 6.269], [10.056, 5.0, 5.961], [2.691, 8.866, 8.522], [0.391, 0.531, 7.637], [1.434, 5.217, 12.098], [2.48, 4.775, 13.225], [0.072, 7.45, 7.936], [1.223, 1.496, 5.488], [10.326, 6.116, 10.182], [7.248, 10.31, 16.845], [8.544, 4.627, 5.456], [2.743, 8.888, 10.152], [0.797, 4.043, 5.48], [2.649, 3.18, 13.363], [3.434, 2.932, 5.772], [6.681, 10.168, 9.929], [5.918, 7.465, 7.249], [4.088, 4.281, 7.871], [10.306, 6.548, 5.478], [3.8, 5.581, 12.775], [8.363, 1.619, 7.822], [0.286, 5.98, 8.617], [9.477, 4.794, 12.29], [2.669, 10.062, 6.322], [8.247, 4.408, 13.26], [9.507, 0.617, 8.444], [7.537, 9.067, 9.077], [5.611, 6.534, 8.542], [2.092, 7.518, 6.308], [8.942, 9.605, 8.549], [4.738, 3.371, 6.674], [9.828, 10.36, 12.34], [10.016, 0.997, 9.969], [7.131, 2.637, 8.212], [1.788, 3.089, 7.734], [10.378, 7.187, 12.833], [5.706, 2.26, 7.445], [6.842, 6.506, 6.312], [1.853, 8.56, 15.043], [4.184, 9.468, 10.581], [0.393, 0.302, 11.165], [4.038, 7.018, 11.984], [5.387, 6.839, 11.124], [5.119, 3.807, 11.179], [2.794, 7.484, 11.035], [4.498, 7.846, 13.292], [1.357, 9.605, 10.613], [1.87, 1.759, 13.346], [0.019, 5.889, 11.778], [1.808, 2.898, 6.096], [3.081, 8.616, 6.956], [7.652, 0.589, 14.216], [1.948, 8.98, 22.54], [7.119, 8.595, 13.513], [5.449, 8.978, 22.536], [5.402, 5.33, 18.851], [9.221, 9.423, 17.02], [5.688, 7.858, 18.514], [3.699, 2.581, 22.102], [0.998, 3.158, 17.753], [3.826, 1.507, 18.313], [5.391, 0.09, 18.788], [1.892, 5.284, 14.706], [3.702, 4.05, 20.711], [7.201, 4.049, 20.72], [5.315, 4.134, 16.862], [1.957, 6.537, 22.484], [3.302, 8.568, 17.765], [0.198, 4.053, 20.723], [7.198, 2.576, 22.106], [8.944, 0.091, 18.855], [5.509, 2.626, 18.56], [8.948, 6.536, 22.491], [3.895, 6.793, 18.497], [0.048, 1.562, 18.353], [3.897, 0.364, 16.65], [9.665, 8.596, 15.191], [1.908, 5.718, 18.741], [1.952, 3.729, 22.532], [7.203, 1.324, 20.52], [5.258, 9.262, 17.061], [3.707, 6.578, 20.525], [0.191, 1.327, 20.525], [8.79, 3.46, 14.464], [5.451, 5.167, 21.008], [0.196, 9.299, 20.726], [7.202, 6.577, 20.529], [0.581, 8.589, 17.944], [3.697, 9.298, 20.719], [8.947, 3.728, 22.54], [0.008, 6.707, 18.428], [1.999, 4.599, 16.804], [3.7, 7.829, 22.112], [0.661, 7.168, 14.823], [0.198, 7.832, 22.119], [8.949, 5.168, 21.015], [3.478, 3.074, 17.004], [5.45, 1.284, 22.472], [7.199, 7.829, 22.116], [3.698, 1.323, 20.52], [1.986, 0.282, 18.786], [7.201, 9.296, 20.721], [5.45, 6.534, 22.485], [5.825, 6.666, 14.298], [0.197, 2.58, 22.11], [8.799, 2.515, 17.946], [5.45, 10.412, 21.003], [0.201, 6.579, 20.534], [8.947, 8.98, 22.544], [1.947, 10.416, 21.008], [5.446, 3.726, 22.532], [7.212, 6.384, 18.387], [5.825, 7.707, 15.963], [7.519, 5.777, 13.683], [8.992, 5.448, 18.964], [1.947, 1.288, 22.476], [8.947, 10.416, 21.009], [7.136, 1.405, 18.309], [1.952, 5.169, 21.01], [5.464, 10.381, 14.911], [8.945, 1.285, 22.483], [0.514, 1.607, 14.222], [6.648, 2.255, 16.331], [9.053, 8.718, 13.181], [4.1, 2.889, 10.521], [5.3, 4.878, 15.063], [1.151, 10.397, 15.096], [3.729, 5.629, 16.922], [8.289, 3.516, 16.304], [1.456, 1.366, 11.828], [1.956, 9.339, 18.05], [6.823, 0.886, 15.553], [9.176, 1.618, 13.511], [7.202, 4.986, 16.994], [0.389, 6.007, 16.578], [5.791, 0.172, 12.292], [3.992, 0.423, 15.08], [8.666, 7.703, 17.869], [0.08, 0.405, 16.716]]}, "structure_after_r2SCAN": {"cell_angstrom": [10.5, 10.5, 28.0], "elements": "O Si O Si O O Si Si O Si O Si O O O O Si O O O O Si Si O O O Si O O O O O Si O O O O Si O O O O Si O O Si Si Si O O O Si O O Si O O O O O O Si Si O O O O O Si Si Si Si O O O O O Hf O Hf O Hf O O O O Hf O O O Hf O O O Hf Hf O O O O O Hf O O O Hf O O O O O Hf Hf Hf Hf Hf Hf O O Hf O O O O Hf Hf O Hf O O Hf O Hf O O O O Hf Hf Hf O O O O Mg Be O Mg O Mg O Be Be Mg O O O Be O O", "tags": "1100011110000011101010000110011010101000100101000000110010011111111111001212111211112212122112111112212212221221121221222122121222221111221212111111111111111111", "positions_angstrom": [[2.669, 0.807, 13.912], [6.619, 3.695, 10.949], [5.775, 4.204, 5.717], [0.482, 7.724, 6.36], [7.397, 4.171, 7.727], [2.84, 3.627, 10.068], [5.28, 0.238, 10.557], [6.389, 10.277, 13.409], [7.488, 3.359, 12.325], [7.151, 4.893, 6.28], [1.87, 5.605, 8.596], [2.647, 4.184, 8.606], [4.549, 8.046, 6.618], [10.038, 4.964, 7.592], [7.119, 2.641, 9.823], [7.098, 5.176, 10.435], [6.402, 6.545, 9.976], [0.224, 9.252, 5.816], [7.596, 7.685, 9.932], [6.677, 8.81, 7.731], [4.548, 1.497, 9.983], [1.114, 0.074, 6.269], [10.056, 5.0, 5.961], [2.691, 8.866, 8.522], [0.391, 0.531, 7.637], [1.384, 5.303, 11.868], [2.399, 4.904, 13.028], [0.072, 7.45, 7.936], [1.223, 1.496, 5.488], [10.172, 6.135, 10.098], [7.012, 10.537, 16.619], [8.544, 4.627, 5.456], [2.729, 8.975, 10.128], [0.797, 4.043, 5.48], [2.626, 3.331, 13.238], [3.434, 2.932, 5.772], [6.684, 10.189, 9.896], [5.918, 7.465, 7.249], [4.088, 4.281, 7.871], [10.306, 6.548, 5.478], [3.725, 5.674, 12.615], [8.363, 1.619, 7.822], [0.286, 5.98, 8.617], [9.488, 4.808, 12.248], [2.669, 10.062, 6.322], [8.227, 4.542, 13.201], [9.507, 0.617, 8.444], [7.537, 9.067, 9.077], [5.611, 6.534, 8.542], [2.092, 7.518, 6.308], [8.942, 9.605, 8.549], [4.738, 3.371, 6.674], [9.912, 10.437, 12.369], [9.936, 1.034, 9.969], [7.131, 2.637, 8.212], [1.788, 3.089, 7.734], [10.263, 7.266, 12.639], [5.706, 2.26, 7.445], [6.842, 6.506, 6.312], [1.608, 8.723, 14.794], [4.167, 9.554, 10.569], [0.39, 0.395, 11.116], [4.006, 7.132, 11.957], [5.381, 6.979, 11.135], [5.103, 3.644, 11.309], [2.759, 7.6, 11.032], [4.434, 7.928, 13.312], [1.354, 9.71, 10.579], [1.785, 1.964, 13.161], [-0.058, 5.935, 11.659], [1.808, 2.898, 6.096], [3.081, 8.616, 6.956], [7.542, 0.786, 14.078], [1.666, 9.191, 22.213], [7.016, 8.8, 13.317], [5.166, 9.189, 22.209], [5.118, 5.559, 18.516], [8.965, 9.597, 16.686], [5.32, 8.108, 18.382], [3.416, 2.792, 21.776], [0.922, 3.226, 17.564], [3.532, 1.743, 17.975], [5.13, 0.306, 18.501], [1.708, 5.431, 14.462], [3.419, 4.261, 20.385], [6.918, 4.26, 20.394], [5.099, 4.345, 16.588], [1.674, 6.748, 22.158], [3.053, 8.75, 17.4], [-0.085, 4.264, 20.397], [6.915, 2.787, 21.78], [8.705, 0.276, 18.554], [5.23, 2.825, 18.27], [8.665, 6.747, 22.165], [3.575, 6.974, 18.181], [-0.176, 1.683, 18.038], [3.699, 0.547, 16.378], [9.412, 8.64, 14.952], [1.652, 5.887, 18.45], [1.669, 3.94, 22.205], [6.92, 1.535, 20.194], [5.048, 9.461, 16.886], [3.424, 6.79, 20.199], [-0.092, 1.538, 20.199], [8.754, 3.665, 14.449], [5.168, 5.379, 20.682], [-0.087, 9.51, 20.4], [6.919, 6.788, 20.203], [0.342, 8.755, 17.597], [3.414, 9.509, 20.393], [8.664, 3.939, 22.213], [-0.28, 6.89, 18.123], [1.77, 4.735, 16.52], [3.417, 8.041, 21.786], [0.47, 7.288, 14.604], [-0.084, 8.043, 21.793], [8.666, 5.38, 20.689], [3.286, 3.258, 16.612], [5.167, 1.496, 22.145], [6.916, 8.04, 21.79], [3.415, 1.535, 20.194], [1.725, 0.427, 18.456], [6.918, 9.507, 20.395], [5.167, 6.745, 22.159], [5.898, 6.898, 14.224], [-0.086, 2.792, 21.783], [8.599, 2.719, 17.766], [5.167, 10.623, 20.676], [-0.082, 6.79, 20.208], [8.664, 9.191, 22.217], [1.664, 10.627, 20.682], [5.163, 3.938, 22.206], [6.897, 6.713, 18.009], [6.017, 7.812, 16.014], [7.537, 5.951, 13.544], [8.688, 5.676, 18.642], [1.664, 1.5, 22.15], [8.664, 10.627, 20.683], [6.901, 1.633, 18.035], [1.669, 5.38, 20.683], [5.316, 10.53, 14.686], [8.662, 1.497, 22.156], [0.413, 1.909, 14.011], [6.462, 2.485, 16.091], [8.939, 8.791, 12.924], [4.093, 2.879, 10.461], [5.21, 5.144, 14.822], [0.871, 10.536, 14.668], [3.462, 5.812, 16.595], [8.122, 3.785, 16.207], [1.406, 1.554, 11.649], [1.703, 9.513, 17.664], [6.644, 1.101, 15.353], [9.038, 1.886, 13.374], [6.97, 5.201, 16.758], [0.122, 6.093, 16.315], [5.733, 0.437, 12.129], [3.829, 0.552, 14.82], [8.442, 7.971, 17.7], [-0.195, 0.572, 16.35]]}, "run_times": ["melt and quench of 2 cells with the learned potential PET-MAD, 64 runs (160 atoms): 2,148 to 7,943 s each on 4 vCPUs (AMD EPYC, Intel Xeon).", "r²SCAN relaxation, 126 runs (160 atoms): 101 to 791 s each on 16 vCPUs (AMD EPYC, Intel Xeon).", "HSE06 single point, 4 runs (160 atoms): 426 to 880 s each on 16 vCPUs (AMD EPYC, Intel Xeon)."]}